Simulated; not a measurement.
{"formula": "Pt3Cu4", "space_group": "R3", "property": "plasma frequency and Fermi velocity", "method": {"name": "r²SCAN", "program": "The DFT code and BoltzTraP2 26.3.1", "known_error": "In our tests on 28 metals, its plasma frequencies missed the measured ones by 13% in the median and were mostly too high, most of all in the magnets Fe and FeSn, at 1.7 and 2.6 times the measured."}, "notes": ["BoltzTraP2 interpolated the bands from 426 irreducible k-points. The sums over the Fermi surface are at 300 K, without spin–orbit coupling. The plasma frequency is Drude's, unscreened. All electrons are taken to have one mean free path λ, which isn't calculated. Correlations that make electrons heavier are left out."], "caution": "The crystal's structure or ground state is in some doubt; see the notes after the results.", "structure": {"cell": {"a": 7.019, "c": 6.559}, "sites": [["Pt", "9b", 0.054, 0.8089, 0], ["Cu", "3a", 0, 0, 0.3363], ["Cu", "9b", 0.1456, 0.4327, 0.3318]], "relaxed_in": "r²SCAN", "starting_structure": "a calculated one from the Alexandria database"}, "values": {"plasma_frequency_eV": 4.28, "rms_fermi_velocity_1e5_m_per_s": 4.25, "resistivity_times_mean_free_path_1e-16_ohm_m2": 12.1, "lowest_plasma_frequency_eV": 4.27, "highest_plasma_frequency_eV": 4.3, "resistivity_times_mean_free_path_along_best_axis_1e-16_ohm_m2": 11.5, "resistivity_times_mean_free_path_along_worst_axis_1e-16_ohm_m2": 12.5}, "ground_state": {"method": "r²SCAN", "program": "dft", "energy_above_hull_meV_per_atom": 56, "magnetic_order": "none"}, "notes_on_the_results": {"notes": ["The plasma frequency is 4.27 eV in the ab plane and 4.30 along c, with a root mean square of 4.28. On their own k-mesh, these sums have 0.52 states per eV and atom at the Fermi level.", "The resistivity times λ is 12.5 × 10⁻¹⁶ Ω m² in the ab plane and 11.5 along c, with a harmonic mean of 12.1.", "The remaining notes are on the crystal's structure and ground state.", "Another structure of this formula, one from Alexandria in space group R-3, lies 15 meV per atom below the crystal."]}, "run_times": {"this_property": ["r²SCAN single point with band energies (7 atoms, 540 k-points, bands at 172 k-points): 53 s on 4 vCPUs (Intel Xeon).", "r²SCAN single point with band energies, 2 runs (7 atoms, 540 k-points): 10 s (bands at 426 k-points) and 26 s (bands at 320 k-points) on 16 vCPUs.", "BoltzTraP2, band interpolation and Boltzmann transport, 2 runs (7 atoms): 8 s (4 bands, 172 irreducible k-points) and 10 s (5 bands, 426 irreducible k-points) on 4 vCPUs (AMD EPYC).", "Together these used 14 vCPU-minutes."]}}